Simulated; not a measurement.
{"step": "Ni(iPr-amd)2* → Ni(iPr-amd)* + iPr-amd*", "covered_by": "CH3CH(CH2)CH3*, 3 in the cell, or 1.8 a nm²", "abbreviations": {"CH3CH(CH2)CH3": "isobutyl, C4H9", "iPr-amd": "N,N'-diisopropylacetamidinate, C8H17N2"}, "face": "NiAl(110)", "about": "Part of a network of reactions for the thermal atomic layer deposition of NiAl on itself. The slab was cut from the crystal at rev-vdW-DF2's lattice (a = 2.881 Å), and is 6.2 Å thick, with its lowest 50% of atoms held and Al and Ni outermost. In rev-vdW-DF2 it had the lowest surface energy of 8 endings of 5 low-index faces that aren't polar, each in its smallest cell, at chemical potentials midway between those of the film's equilibria with its two neighbouring solids. In rev-vdW-DF2's tests of this slab with Cl, CO and an adatom, a finer k-mesh than the energies' moved an energy of adsorption by up to 0.02 eV (1.2%), a wider cell (where the site was the same) by 0.01 eV (1.1%), and more held layers by 0.04 eV (2.9%), where the percentages are of those energies' mean size.", "method": "Plane-wave PAW DFT in our DFT code. rev-vdW-DF2 made the structures and vibrations, from starts that learned potentials proposed, and r²SCAN+rVV10, optB88-vdW and RPBE are single points on those structures. optB88-vdW is close kin to rev-vdW-DF2, so their agreement shows little. RPBE has no dispersion, so it binds large fragments too weakly, to the slab and to each other. A star marks what is adsorbed. Energies are electronic, with no zero-point energy unless they say so. PET-MAD ran with D3 dispersion. The slab is Al56Ni56, with its lowest 56 atoms held, in a cell of 1.64 nm² by 25 Å, with a dipole correction. Its k-mesh is 2×2 shifted for structures and 3×3 for energies, which are extrapolated from a Gaussian smearing of 0.2 eV. Each energy had a search for lower electronic states. rev-vdW-DF2's also tested for a magnet, and the other methods have spin only where it found one. In a bond or a structure the slab's atoms are marked (s) and the layer's (l), and z is from the slab's highest atom under the layer alone. Atoms count as bonded within 1.22 times the sum of their covalent radii plus 0.1 Å, and hollows of different stacking aren't told apart. Wavenumbers are with the slab held still, so by the reduced mass the stretch of a bond to one of its atoms is too low, by up to about half where that atom is much the lighter. The layer is held still too, so the stretch of a heavy atom's bond to one of its light atoms can be several times too low. The layer's copies are spectators, and whatever the equation names is added to them. Every structure has that same count, which stay whole on the slab but are arranged anew, and its energy is taken against the layer alone, as its own search arranged it, which needn't be the lowest way. What is added can squeeze the spectators into the rest of a small cell, which can cost more than on a wide face at this coverage. Only a metal atom that is added, bare or in a complex, may bond to spectators, and not if one of its ligands is their like. Any other bond to one counts as another species, and so as another step. Whether such a layer would form, or last at a process's temperature, isn't tested here. Each reactant and product is at its lowest found, in a cell of its own with the whole layer. But Ni(iPr-amd)2* was sought by landing the free molecule, so a lower form may lie behind a barrier. A path may pass through such a form, and the values still count from the given one.", "the_layer_alone_in_rev-vdW-DF2": {"copies_by_their_bonds": {"C to 1 Al": 2, "C to 1 Al and 1 Ni": 1}}, "search": "The learned potential PET-MAD began 32 scans, tried tops in 112 further arrangements of the spectators, and refined the lowest. A further search put DFT's top on the clean face among the spectators. Another search began from a low pose of Ni(iPr-amd)2* that DFT had relaxed. DFT tried only the lowest few paths, and a lower one may exist. Moves between sites, of the spectators too, are taken to be faster than the step.", "known_errors": ["Against 15 barriers of small molecules on Ru, Rh, Ir and NiAl, derived from measurements (three are those of functionals that match molecular beams, one of them RPBE), the mean absolute error was 0.41 eV (46% of the mean size) in rev-vdW-DF2, 0.50 (55%) in r²SCAN+rVV10, 0.35 (39%) in optB88-vdW and 0.16 (18%) in RPBE. On average rev-vdW-DF2 put the 7 from the gas 0.56 eV (77%) too low, the 5 splittings on the surface 0.29 eV (31%) too low and the 3 recombinations 0.28 eV (22%) too high. In rev-vdW-DF2, 29 differences between them of over 0.2 eV (0.87 on average) were 58% off, and 86% had the right sign. So rev-vdW-DF2 missed our pass mark (0.2 eV and 25%, with differences under 50% off and 85% right in sign). RPBE met it. Trends between faces are barely tested. No measured case had a halogen, a precursor or a large ligand, or was on Mo or a silicide.", "In all 26 whole reactions that were checked against tabulated enthalpies (of metal halides, carbonyls and RuO₄), all four methods put the way from the gaseous precursor to the film too far uphill, by a mean 1.6 to 1.9 eV a molecule (47% to 57% of the mean size). Their spread doesn't show this error, and how it's shared among the steps is unknown.", "That check is of clean faces. Among spectators only two values were checked, water's binding among O on Ru and CO's barrier to burning among O on Rh (with 0.44 of a layer, against the measured 0.5), and the mean absolute error was 0.18 eV (20% of the mean size) in rev-vdW-DF2, 0.33 (37%) in r²SCAN+rVV10, 0.18 (21%) in optB88-vdW and 0.27 (30%) in RPBE. These are too few for a pass.", "A lower arrangement may exist. A fragment that is no step's reactant has seldom had such a start.", "Of 161 random states and tops on covered faces, a search twice as long from another seed found one lower by over 0.1 eV for 29 (18%), by 1.12 eV at most, and only a higher one for 25. It found one for 1 of the 2 that had none.", "In 14 random cases with no spin in the narrower cells, VASP's r²SCAN+rVV10 gave the saddles' heights over their two ends within 0.008 eV of this program's on average (1.0% of their mean size), and 0.04 eV at worst."], "outcome": "The top is a saddle that was converged on DFT's forces, with a negative curvature along its mode. DFT relaxations from its two sides gave the structures before and after it. Those could stop at 0.05 eV/Å, so either may be a shelf and no true minimum.", "top_above_the_reactants_eV": {"covered": {"rev-vdW-DF2": 1.56, "r²SCAN+rVV10": 1.5, "optB88-vdW": 1.46, "RPBE": 1.31, "range": "0.25 eV, 17% of their mean size (0.10 eV without RPBE)"}, "clean": {"rev-vdW-DF2": 0.21, "r²SCAN+rVV10": 0.03, "optB88-vdW": 0.19, "RPBE": 0.27}}, "top_above_the_free_molecule_eV": {"covered": {"rev-vdW-DF2": -0.17, "r²SCAN+rVV10": -0.27, "optB88-vdW": -0.81, "RPBE": 3.77, "range": "4.58 eV, 365% of their mean size (0.64 eV without RPBE)", "signs": "differ, but only by RPBE's"}, "clean": {"rev-vdW-DF2": -1.86, "r²SCAN+rVV10": -2.19, "optB88-vdW": -2.18, "RPBE": 1.26}}, "rise_of_the_top_from_the_clean_face_eV": {"rev-vdW-DF2": 1.7, "r²SCAN+rVV10": 1.92, "optB88-vdW": 1.36, "RPBE": 2.5, "range": "1.14 eV, 61% of their mean size (0.56 eV without RPBE)", "signs": "agree"}, "rates": {"about": "By transition-state theory, at kT/h over the highest in free energy of the top and the two sides, with no tunnelling, diffusion or count of equivalent paths. Where two fragments meet, a constant is per site, and is to be multiplied by both coverages. The adsorbate's atoms vibrate harmonically on a rigid slab, with imaginary modes and those under 50 cm⁻¹ raised to that, which understates the entropy of what is loosely bound. They leave out the layer's own vibrations and the entropy of its arrangements. The products apart have no energy here, so no rise to them is counted.", "°C": [200, 300, 400], "forward": {"rev-vdW-DF2_zero_point_change_to_the_top_eV": 0.0, "rev-vdW-DF2_prefactor_over_the_top_at_300_°C_per_s": "3.5e+12", "log10_rate_constant_per_s": {"rev-vdW-DF2": [-4.1, -1.2, 0.9], "r²SCAN+rVV10": [-3.5, -0.7, 1.3], "optB88-vdW": [-3.1, -0.4, 1.6], "RPBE": [-1.4, 1.0, 2.8], "range": [2.7, 2.2, 1.9], "range_without_RPBE": [1.0, 0.8, 0.7]}}, "from_the_gas": {"about": "Of an ideal gas that is trapped at every collision, and then either leaves or takes this step, on 15 sites a nm². It assumes a free way to where the path begins, which may be a ready hole in the layer, so the real chance may be orders of magnitude lower.", "collisions_per_site_and_s_at_10_Pa": [4400.0, 4000.0, 3700.0], "log10_chance_per_collision_if_the_way_in_is_free": {"rev-vdW-DF2": [-9.6, -9.7, -9.8], "r²SCAN+rVV10": [-8.5, -8.8, -9.0], "optB88-vdW": [-2.7, -4.1, -5.0], "RPBE": [-51.5, -44.3, -39.3], "range": [48.8, 40.2, 34.3], "range_without_RPBE": [6.9, 5.6, 4.8]}}}, "in_rev-vdW-DF2": {"apart": {"Ni(iPr-amd)2*": "Ni to 2 Al and 2 Ni; N to 1 Al (×2)"}, "along_the_path": {"before": {"eV_against_the_top_on_the_structures_mesh": -0.8, "parting_Ni1–N18_Å": 1.97, "bonded": "N to 1 Al (×2)"}, "top": {"eV_against_the_top_on_the_structures_mesh": 0.0, "parting_Ni1–N18_Å": 2.86, "bonded": "Ni to 2 Al and 1 Ni; N to 1 Al (×2)"}, "after": {"eV_against_the_top_on_the_structures_mesh": -0.21, "parting_Ni1–N18_Å": 4.08, "bonded": "Ni to 2 Al and 2 Ni; N to 1 Al (×2)"}}, "at_the_top": {"bonds_to_the_slab_Å": {"Ni1–Ni(s)": [2.35], "Ni1–Al(s)": [2.77, 2.81], "N7–Al(s)": [1.94], "N34–Al(s)": [1.97]}, "own_bonds_Å": {"C2–C6": 1.52, "C6–N7": 1.4, "N7–C8": 1.5, "C8–C10": 1.53, "C8–C14": 1.54, "C6–N18": 1.3, "N18–C19": 1.47, "C19–C21": 1.51, "C19–C25": 1.54, "C29–C33": 1.5, "Ni1–N34": 2.13, "C33–N34": 1.43, "N34–C35": 1.5, "C35–C37": 1.53, "C35–C41": 1.53, "Ni1–N45": 2.02, "C33–N45": 1.29, "N45–C46": 1.47, "C46–C48": 1.53, "C46–C52": 1.53}, "bader_charge_e": -1.11, "bader_charges_e": {"Ni1": 0.34, "C2": -0.02, "C6": 0.98, "N7": -1.31, "C8": 0.32, "C10": 0.0, "C14": 0.01, "N18": -1.1, "C19": 0.35, "C21": 0.02, "C25": 0.02, "C29": 0.01, "C33": 0.97, "N34": -1.26, "C35": 0.3, "C37": 0.01, "C41": 0.01, "N45": -1.14, "C46": 0.35, "C48": 0.02, "C52": 0.03}, "work_function_eV": {"the_layer_alone": 4.25, "with_it": 3.67}, "moment_of_the_cell_μB": 0.93, "wavenumbers_cm-1": "65i 52 70 72 76 86 88 104 110 115 122 125 133 136 147 152 158 162 164 183 185 193 208 219 230 242 245 252 273 290 294 316 324 327 335 338 340 348 356 365 371 405 415 439 447 467 481 502 509 528 563 572 594 642 676 771 790 793 807 864 866 893 896 900 904 906 915 921 924 935 939 946 969 999 1000 1005 1010 1090 1093 1096 1104 1107 1109 1114 1123 1136 1143 1150 1163 1185 1230 1267 1277 1288 1290 1301 1317 1331 1335 1338 1342 1343 1345 1349 1355 1358 1363 1364 1368 1404 1415 1421 1425 1426 1429 1431 1432 1434 1437 1438 1440 1442 1450 1452 1454 1455 1457 1462 1464 1540 1598 2853 2902 2916 2921 2934 2938 2939 2941 2945 2947 2952 2956 2956 2966 2989 2992 2999 3001 3001 3002 3008 3010 3015 3018 3019 3023 3024 3025 3037 3047 3054 3056 3069 3083", "to_the_nearest_spectators_Å": ["H51–H(l) 1.97", "H23–H(l) 2.01", "H20–H(l) 2.03"], "structure_Å": "Ni1 0.00 0.00 1.99; C2 4.64 1.41 3.21; H3 5.48 0.79 2.88; H4 4.61 2.28 2.53; H5 4.86 1.80 4.22; C6 3.31 0.68 3.08; N7 3.35 -0.62 2.55; C8 4.45 -1.45 3.14; H9 5.39 -1.25 2.59; C10 4.19 -2.96 3.02; H11 3.73 -3.23 2.06; H12 5.15 -3.50 3.09; H13 3.55 -3.33 3.83; C14 4.66 -1.18 4.64; H15 5.20 -0.25 4.86; H16 5.25 -2.01 5.08; H17 3.69 -1.15 5.15; N18 2.18 1.24 3.36; C19 2.27 2.57 3.99; H20 3.18 3.09 3.66; C21 1.10 3.47 3.62; H22 1.26 4.48 4.03; H23 0.15 3.09 4.01; H24 1.01 3.56 2.53; C25 2.36 2.40 5.52; H26 1.48 1.87 5.90; H27 3.25 1.81 5.80; H28 2.43 3.38 6.01; C29 -2.26 -2.88 3.36; H30 -2.26 -3.21 4.41; H31 -2.02 -3.75 2.73; H32 -3.28 -2.55 3.11; C33 -1.26 -1.79 3.09; N34 -0.08 -2.09 2.36; C35 0.90 -2.75 3.29; H36 1.84 -2.74 2.71; C37 1.12 -2.00 4.60; H38 1.95 -2.47 5.15; H39 0.23 -2.06 5.24; H40 1.36 -0.94 4.41; C41 0.55 -4.22 3.58; H42 0.35 -4.77 2.65; H43 -0.32 -4.31 4.24; H44 1.40 -4.68 4.10; N45 -1.27 -0.55 3.46; C46 -2.06 0.11 4.51; H47 -2.75 0.80 4.00; C48 -2.86 -0.80 5.46; H49 -3.31 -0.16 6.24; H50 -2.19 -1.51 5.97; H51 -3.66 -1.35 4.97; C52 -1.08 0.93 5.34; H53 -1.62 1.64 5.99; H54 -0.40 1.48 4.68; H55 -0.47 0.28 5.98; Al(s) -1.77 0.95 0.03; Al(s) 0.28 -2.27 0.43; Ni(s) 0.62 0.14 -0.28; Al(s) 2.81 -0.67 0.70; H(l) -5.26 -2.00 4.02; H(l) -1.55 3.02 2.94; H(l) 3.59 4.76 2.58"}}, "notes": ["The two faces' tops are bound in unlike ways, so their difference includes a change of path.", "In RPBE the reactant lies above the free molecule at this structure, so barriers and rates from that state mean little there."], "doubts": ["The barrier to getting through the layer from the gas has no estimate here, and may be what limits this step."], "notes_on_the_results": {"doubts": ["The top, with the layer, moves an atom of the slab by about 0.86 Å, so it doesn't simply lie on the face as that was cut."]}, "run_times": ["a search for a fragment's layers with the learned potential PET-MAD (255 atoms): 14,221 s on 16 vCPUs (Intel Xeon).", "anneals by molecular dynamics, and relaxations with a learned potential, and not DFT (151 atoms): 78 s on one shared H100.", "relaxations with a learned potential, and not DFT (151 atoms): 2 s on one shared H100.", "rev-vdW-DF2 relaxation of a slab in our DFT code, 5 runs (151 atoms): 219 to 772 s each on 16 vCPUs (AMD EPYC, Intel Xeon).", "rev-vdW-DF2 single point on a slab in our DFT code, with a search for lower electronic states, 2 runs (151 atoms): 136 to 860 s each on 16 vCPUs (Intel Xeon).", "a search for a fragment's poses with the learned potential PET-MAD (167 atoms): 935 s on 16 vCPUs (AMD EPYC).", "a search for a step's saddles with the learned potential PET-MAD, 4 runs (167 to 206 atoms): 1,487 to 11,176 s each on 16 vCPUs (AMD EPYC, Intel Xeon).", "a search for a fragment's poses among spectators with the learned potential PET-MAD (206 atoms): 1,797 s on 16 vCPUs (Intel Xeon).", "rev-vdW-DF2 search for a saddle and its ends in our DFT code, with the learned potential PET-MAD choosing the steps, 2 runs (206 atoms): 2,530 to 7,595 s each on 16 vCPUs (Intel Xeon).", "r²SCAN+rVV10 single point on a slab in our DFT code, with a search for lower electronic states (151 atoms): 260 s on 16 vCPUs (AMD EPYC).", "optB88-vdW single point on a slab in our DFT code, with a search for lower electronic states (151 atoms): 206 s on 16 vCPUs (Intel Xeon).", "RPBE single point on a slab in our DFT code, with a search for lower electronic states (151 atoms): 88 s on 16 vCPUs (Intel Xeon).", "rev-vdW-DF2 single point on a slab in our DFT code, with a search for lower electronic states (206 atoms): 815 s on 32 vCPUs (Intel Xeon).", "r²SCAN+rVV10 single point on a slab in our DFT code, with a search for lower electronic states (206 atoms): 317 s on 32 vCPUs (AMD EPYC).", "optB88-vdW single point on a slab in our DFT code, with a search for lower electronic states (206 atoms): 196 s on 32 vCPUs (AMD EPYC).", "RPBE single point on a slab in our DFT code, with a search for lower electronic states (206 atoms): 182 s on 32 vCPUs (AMD EPYC).", "rev-vdW-DF2 force constants of an adsorbate by finite differences in our DFT code, 10 runs (206 atoms): 1,394 to 7,109 s each on 16 vCPUs (AMD EPYC, Intel Xeon)."]}